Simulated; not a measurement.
{"formula": "Fe7Co", "space_group": "Immm", "property": "plasma frequency and Fermi velocity", "method": {"name": "r²SCAN", "program": "The DFT code and BoltzTraP2 26.3.1", "known_error": "In our tests on 28 metals, its plasma frequencies missed the measured ones by 13% in the median and were mostly too high, most of all in the magnets Fe and FeSn, at 1.7 and 2.6 times the measured."}, "notes": ["BoltzTraP2 interpolated the bands from 927 irreducible k-points. The sums over the Fermi surface are at 300 K, without spin–orbit coupling. The plasma frequency is Drude's, unscreened. All electrons are taken to have one mean free path λ, which isn't calculated. Correlations that make electrons heavier are left out.", "These are the figures of the magnetic order that is given, and can change much with that order.", "The remaining notes are on the crystal's structure and ground state.", "r²SCAN puts the magnetic metals Cr, Fe and Co too low in energy beside many of their compounds, so one that has been made can seem unstable, most of all where that element is among its competing phases.", "r²SCAN can give a metal moments that are too large, or that the real one lacks, and can choose the wrong order."], "values": {"plasma_frequency_eV": 6.1, "rms_fermi_velocity_1e5_m_per_s": 5.3, "resistivity_times_mean_free_path_1e-16_ohm_m2": 9.19, "lowest_plasma_frequency_eV": 5.96, "highest_plasma_frequency_eV": 6.32, "resistivity_times_mean_free_path_along_best_axis_1e-16_ohm_m2": 7.61, "resistivity_times_mean_free_path_along_worst_axis_1e-16_ohm_m2": 10.5, "spin_polarisation_of_current_percent": 56}, "structure": {"cell": {"a": 2.846, "b": 4.043, "c": 16.128}, "sites": [["Fe", "2a", 0, 0, 0], ["Fe", "4i", 0, 0, 0.2501], ["Fe", "4j", 0.5, 0, 0.1258], ["Fe", "4j", 0.5, 0, 0.3768], ["Co", "2c", 0.5, 0.5, 0]], "relaxed_in": "r²SCAN", "starting_structure": "a calculated one from the Alexandria database"}, "ground_state": {"method": "r²SCAN", "program": "dft", "energy_above_hull_meV_per_atom": 3, "magnetic_order": "ferromagnetic"}, "notes_on_the_results": {"notes": ["The plasma frequency is 6.32 eV along a, 6.01 along b and 5.96 along c, with a root mean square of 6.10.", "The resistivity times λ is 7.61 × 10⁻¹⁶ Ω m² along a, 10.0 along b and 10.5 along c, with a harmonic mean of 9.19.", "The mean plasma frequency is 5.39 eV for the majority spin and 2.85 eV for the minority spin, which add in squares. In these sums the two spins have 0.12 and 0.46 states per eV and atom, with root-mean-square velocities of 10.2 and 2.79 × 10⁵ m/s. With one relaxation time, the current's spin polarisation is 56%, in favour of the majority spin."]}, "run_times": {"this_property": ["r²SCAN single point with band energies, 7 runs (8 atoms, 960 k-points, spin-polarised): from 13 s (bands at 309 k-points) to 22 s (bands at 320 k-points) on 16 vCPUs (AMD EPYC), summing to 2.0 min.", "BoltzTraP2, band interpolation and Boltzmann transport, 3 runs (8 atoms): from 30 s (18 bands, 142 irreducible k-points) to 45 s (18 bands, 927 irreducible k-points) on 4 vCPUs (AMD EPYC), summing to 1.9 min.", "Together these used 40 vCPU-minutes."]}}